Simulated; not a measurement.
{"formula": "Ba2SmInSe5", "space_group": "Cmc2_1", "property": "relaxed structure and ground state", "method": {"name": "rev-vdW-DF2", "program": "VASP 6.6.1", "in_general": "The crystal is relaxed with density functional theory in VASP, a plane-wave PAW code, using rev-vdW-DF2, a nonlocal van der Waals functional, with spin. DFT starts from a learned potential's guess (PET-MAD or PET-OMat) where that lies near the starting structure, and from the starting structure too where the guess goes far. A few collinear magnetic orders are tried wherever a moment survives, and the relaxation keeps the starting symmetry unless such an order lowers it. All this is at 0 K, for perfectly ordered crystals, without zero-point energy, spin–orbit coupling or a Hubbard U. VASP gives the energies, forces and stresses, and our own optimiser moves the atoms and the cell, with the stress corrected for the finite cutoff.", "caveats": ["Sm's empty 4f level may really lie below the conduction band, and narrow the gap.", "Holding 4f in the core can leave false steps in formation energy against La and Lu, which keep it in the valence. We haven't measured them in rev-vdW-DF2. A frozen 4f shell overstates the lanthanides' contraction. In our r²SCAN tests against measured cells, insulators' volumes were typically 2% too large with Pr or Nd and 1 to 2% too small with Dy to Tm, against 0.5% too large with Y, La or Lu.", "Our PAW files hold the 4f electrons of Sm in the core, as those of a trivalent ion, so its 4f moments and levels are left out unless a method treats that shell by name."]}, "notes": ["Sm is calculated as trivalent, with its 4f electrons held in the core, so their moment and levels are left out."], "structure": {"cell": {"a": 4.308, "b": 18.895, "c": 13.283}, "sites": [["Ba", "4a", 0, 0.1168, 0], ["Ba", "4a", 0, 0.1314, 0.3683], ["Sm", "4a", 0, 0.2111, 0.6661], ["In", "4a", 0, 0.4498, 0.2441], ["Se", "4a", 0, 0.0483, 0.6283], ["Se", "4a", 0, 0.2909, 0.0214], ["Se", "4a", 0, 0.314, 0.3181], ["Se", "4a", 0, 0.3595, 0.6818], ["Se", "4a", 0, 0.4944, 0.9191]], "relaxed_in": "rev-vdW-DF2", "starting_structure": "a measured one from the Crystallography Open Database", "before_relaxation": {"space_group": "Cmc2_1", "cell": {"a": 4.287, "b": 18.805, "c": 13.25}, "sites": [["Ba", "4a", 0, 0.1162, 0], ["Ba", "4a", 0, 0.1312, 0.3675], ["Sm", "4a", 0, 0.2108, 0.6642], ["In", "4a", 0, 0.4486, 0.2447], ["Se", "4a", 0, 0.0481, 0.6324], ["Se", "4a", 0, 0.291, 0.0208], ["Se", "4a", 0, 0.3143, 0.3153], ["Se", "4a", 0, 0.3588, 0.6814], ["Se", "4a", 0, 0.4948, 0.9163]]}}, "values": {"volume_Å3_per_atom": 30.04, "density_g_per_cm3": 5.74, "formation_energy_eV_per_atom": -1.682, "band_gap_eV": 0.96, "least_direct_gap_eV": 0.96, "magnetic_order_without_4f_moments": "none"}, "measured": ["Measured at 153 K: a = 4.287 Å, b = 18.805 Å and c = 13.250 Å (Yin et al., Inorganic Chemistry, 2012; COD 4329520). The relaxed volume is 1.2% larger. In the measured cell, the relaxed fractional coordinates put every atom within 0.07 Å of its measured place."], "notes_on_the_results": {"notes": ["Relaxed Ba₂SmInSe₅: space group Cmc2_1, 18 atoms in the primitive cell, 30.04 Å³ per atom, 5.74 g/cm³", "Neighbours: Ba1 and Ba2 have 8 Se at 3.27 to 3.79 Å. Sm has 6 Se at 2.81 to 3.12 Å [SmSe₆ octahedron, uneven bonds, angles 83 to 97°]. In has 4 Se (1 at 2.55, 2 at 2.65 and 1 at 2.75 Å) [InSe₄, with angles of 93, 103, 109 and 122°]. Se1 has 2 In at 2.65 Å (109° apart), 1 Sm at 3.12 Å and 2 Ba at 3.55 and 3.79 Å. Se2 has 2 Sm at 2.89 Å (97° apart) and 3 Ba (1 at 3.30 and 2 at 3.31 Å). Se3 has 1 In at 2.75 Å, 2 Sm at 2.99 Å and 3 Ba (2 at 3.49 and 1 at 3.51 Å). Se4 has 1 Sm at 2.81 Å and 4 Ba (2 at 3.27 and 2 at 3.29 Å). Se5 has 1 In at 2.55 Å and 4 Ba (2 at 3.28 and 2 at 3.34 Å). The shortest Sm–In distance is 3.87 Å.", "Formation energy: −1.682 eV per atom, from bcc Ba (space group Im-3m), rhombohedral Sm (space group R-3m), tetragonal In (space group I4/mmm) and trigonal Se (space group P3_121).", "Holding 4f in the core can leave false steps in formation energy against La and Lu, which keep it in the valence. We haven't measured them in rev-vdW-DF2. A frozen 4f shell overstates the lanthanides' contraction. In our r²SCAN tests against measured cells, insulators' volumes were typically 2% too large with Pr or Nd and 1 to 2% too small with Dy to Tm, against 0.5% too large with Y, La or Lu. Sm's empty 4f level may really lie below the conduction band, and narrow the gap.", "Magnetism: no moments survive from a start with parallel spins. Sm's 4f moment is left out, since its 4f electrons are held in the core.", "Band gap (rev-vdW-DF2): 0.96 eV, direct, at Γ."]}, "run_times": {"this_calculation": ["The learned potential PET-OMat, first guess at the structure, which DFT may not use (18 atoms): 9 s on 4 vCPUs (AMD EPYC).", "VASP, rev-vdW-DF2 single point, 3 runs (18 atoms): from 2.5 min (10 k-points, spin-polarised, light settings) to 3.5 min (80 k-points) on 32 vCPUs (AMD EPYC), summing to 9.2 min.", "The learned potential PET-OMat, finite-difference Hessian to precondition DFT's relaxation, 2 runs (18 atoms): 9 s each on 4 vCPUs (Intel Xeon).", "VASP, rev-vdW-DF2 relaxation, 2 runs (18 atoms): 3.5 min (10 k-points, 4 steps) and 3.6 min (20 k-points, 3 steps) on 32 vCPUs (AMD EPYC).", "VASP, rev-vdW-DF2 single point with band energies (18 atoms, 81 k-points, bands at 73 k-points): 5.6 min on 32 vCPUs (Intel Xeon).", "Together these used 12 vCPU-hours."]}}